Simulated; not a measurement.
{"material": "TiNi₃ on In₂AsP(110)", "family": "metallic compounds on III–V and II–VI semiconductors", "design": {"semiconductor": "In2AsP", "face": "(110)", "contact": "TiNi3"}, "name": "TiNi₃ on In₂AsP(110)", "semiconductor": "In2AsP", "semiconductor_face": "(110)", "contact": "TiNi3", "contact_structure": "relaxed from COD 1010452", "contact_space_group": "P6_3/mmc", "spin": "none, so any magnetic order is left out", "terminating_element": null, "segregated_element": null, "method": "Periodic cells of alternating semiconductor and contact, each with two interfaces and its own orientation of the contact, which takes the strain. The learned potential PET-MAD chose each cell's endings and arrangement. Our DFT code then relaxed all but the semiconductor's middle in r²SCAN (PAW, 480 eV). A barrier joins r²SCAN's Fermi level to the bulk's HSE06 band edges through the electrostatic potential in that middle, with spin–orbit coupling in the valence edge. It and the interface energy are means of the cell's two interfaces. The interface energy is against the bulk semiconductor and the strained contact, whose strain energy is the learned potential's, at the chemical potentials given, which are in the middle of any range that is left free, and against the pure element for any added atoms. That with no reservoir has each cell at the potentials that favour it least, of those that the two crystals allow with the difference between the two mixed elements held as given. A relaxation has settled once its forces are under 0.12 eV/Å and the next step promises under 0.03 eV, or once they are under 0.35 eV/Å and two steps have gained under 0.03 eV.", "check_against_measurements": {"summary": "This method failed its comparison with measurements on such contacts. Against 47 published barriers of cleanly laid contacts on III–V crystals, nearly all pure metals and two on an antimony-covered face, it was 0.30 eV off (root mean square), and 0.19 eV too low on average. The difference between two contacts on one crystal was 0.22 eV off, which is worse than the 0.17 eV of predicting none, though the difference between two semiconductors under one metal did beat that. These compounds, the ordered alloys and interface energies are unchecked. So these values are this method's, and aren't known to be a real contact's.", "properties": {}}, "notes": ["arsenic's chemical potential is against its layers as r²SCAN relaxed them, which lie much further apart than in grey arsenic", "every interface is clean and at 0 K; the search lets the outer 3 to 4 Å of each crystal mix, which for a reactive metal can take up most or all of the contact, as that may be only 11 Å thick", "the search is short and can miss the lowest arrangement, and the barriers have no image lowering or band bending", "the k-mesh is shifted to leave out the zone's centre, so states at a band's very edge aren't sampled; a negative barrier means that the Fermi level lies in the band, and its size is rough", "VASP supplied the band edges' small steps from the k-mesh to the true extrema, and the spin–orbit shift", "the two mixed elements' chemical potentials differ as the energies of formation of InAs and InP do, or as nearly as the contact allows", "In₂AsP is an ordered crystal, which stands for the alloy with equal parts"], "caution": "Some of these results are doubtful; see the notes after them.", "electron_barrier_eV": -0.08, "hole_barrier_eV": 0.84, "hse06_band_gap_eV": 0.75, "interface_energy_J_per_m2": 1.06, "interface_energy_with_no_reservoir_J_per_m2": 1.12, "values_are": "means over the cells", "cells_without_a_result": 0, "barrier_standard_error_eV": 0.16, "barrier_standard_error_is": "from the difference between a cell's two interfaces", "chemical_potentials_against_the_elements_eV": {"In": -0.37, "As": -0.39, "P": -0.37, "Ti": -0.94, "Ni": -0.31}, "cells": [{"contact_face": "(0001)", "contact_strains_percent": [-2.9, -5.0], "area_angstrom2": 102.0, "formula": "As24In52Ni120P30Ti40", "electron_barrier_eV": -0.08, "hole_barrier_eV": 0.84, "interface_energy_J_per_m2": 1.06, "rough_electron_barriers_at_the_semiconductors_upper_and_lower_faces_from_the_field_in_its_middle_eV": [-0.24, 0.07], "k_mesh": [4, 2, 1], "largest_force_eV_per_angstrom": 0.111, "relaxation_settled": true, "thickest_mixed_layer_angstrom": 2.5, "contact_atoms": 160, "contact_atoms_over_3.6_angstrom_from_the_semiconductors": 112, "structure_from_the_learned_potential": {"lattice_angstrom": [[-8.496, 0.0, 0.0], [-4.248, -12.002, 0.0], [-1.167, -0.567, 44.765]], "species": ["Ni", "Ni", "Ni", "Ni", "Ni", "Ni", "Ni", "Ni", "Ni", "Ni", "Ni", "Ni", "Ni", "Ni", "Ti", "Ni", "Ti", "Ti", "Ti", "Ti", "P", "Ni", "Ti", "Ni", "Ti", "Ni", "Ti", "Ni", "Ti", "Ni", "Ni", "Ni", "Ni", "Ni", "Ni", "Ni", "Ni", "Ni", "P", "P", "Ni", "P", "P", "Ni", "In", "In", "In", "In", "As", "As", "In", "In", "In", "As", "In", "As", "In", "P", "P", "P", "In", "P", "In", "In", "As", "As", "As", "As", "In", "In", "In", "In", "In", "P", "In", "P", "In", "P", "In", "P", "As", "As", "As", "As", "In", "In", "In", "In", "In", "P", "In", "P", "In", "P", "In", "P", "As", "As", "As", "As", "In", "In", "In", "In", "In", "P", "In", "P", "In", "P", "In", "P", "In", "As", "As", "In", "In", "In", "As", "As", "P", "In", "P", "In", "In", "In", "P", "P", "In", "As", "In", "As", "As", "As", "In", "In", "P", "In", "In", "In", "Ti", "In", "P", "P", "P", "P", "Ti", "Ti", "Ti", "Ni", "Ni", "Ni", "Ni", "Ti", "Ti", "Ni", "Ni", "Ni", "Ni", "Ni", "Ni", "Ni", "Ni", "Ni", "Ni", "Ni", "Ni", "Ni", "Ni", "Ni", "Ni", "Ni", "Ni", "Ni", "Ni", "Ni", "Ni", "Ni", "Ni", "Ni", "Ti", "Ni", "Ti", "Ti", "Ti", "Ti", "Ni", "Ni", "Ni", "Ni", "Ni", "Ni", "Ni", "Ni", "Ni", "Ni", "Ni", "Ni", "Ni", "Ni", "Ni", "Ti", "Ti", "Ti", "Ti", "Ti", "Ni", "Ni", "Ni", "Ni", "Ni", "Ti", "Ti", "Ti", "Ti", "Ti", "Ni", "Ni", "Ni", "Ni", "Ni", "Ni", "Ni", "Ni", "Ni", "Ni", "Ni", "Ni", "Ni", "Ni", "Ni", "Ni", "Ni", "Ni", "Ni", "Ni", "Ni", "Ni", "Ni", "Ni", "Ni", "Ti", "Ti", "Ti", "Ti", "Ti", "Ti", "Ti", "Ti", "Ti", "Ti", "Ni", "Ni", "Ni", "Ni", "Ni", "Ni", "Ni", "Ni", "Ni", "Ni", "Ni", "Ni", "Ni", "Ni", "Ni"], "cartesian_positions_angstrom": [[-9.174, -3.81, -16.11], [-7.081, -2.628, -16.089], [-0.672, -1.445, -16.076], [-9.138, -6.243, -15.946], [-4.908, -6.208, -15.927], [-7.07, -7.424, -15.922], [-11.316, -9.832, -15.916], [-4.904, -8.664, -15.901], [-4.913, -1.414, -15.909], [-2.842, -5.027, -15.912], [-4.911, -11.014, -15.903], [-4.923, -3.856, -15.904], [-9.128, -8.607, -15.884], [-9.146, -11.065, -15.871], [-2.762, -7.43, -15.87], [-2.821, -0.248, -15.875], [-7.078, -0.282, -15.845], [-7.044, -9.855, -15.815], [-7.093, -4.96, -15.803], [-2.753, -2.64, -15.751], [-5.636, -7.443, -14.182], [-8.505, -2.627, -14.048], [-9.802, -4.84, -13.943], [-11.994, -11.028, -13.91], [-5.869, -2.599, -13.91], [-5.687, -0.214, -13.828], [-9.854, -9.798, -13.814], [-9.789, -7.369, -13.827], [-1.209, -0.407, -13.844], [-3.615, -1.42, -13.781], [-3.546, -8.626, -13.756], [-5.614, -5.149, -13.771], [-7.715, -6.292, -13.759], [-3.634, -3.872, -13.757], [-7.723, -11.085, -13.726], [-3.529, -6.228, -13.718], [-7.665, -8.61, -13.662], [-5.569, -9.847, -13.63], [-7.442, -4.291, -12.987], [-2.054, -2.637, -12.937], [-7.549, -1.036, -12.392], [-2.631, -7.452, -12.18], [-7.042, -9.933, -12.011], [-8.893, -3.316, -11.645], [-4.546, -0.284, -11.594], [-12.151, -10.625, -11.455], [-4.537, -5.086, -11.412], [-9.028, -5.968, -11.306], [-8.041, -1.516, -10.111], [-4.477, -7.272, -9.631], [-6.022, -3.243, -9.648], [-6.482, -8.982, -9.57], [-1.838, -3.064, -9.583], [-3.985, -1.514, -9.414], [-10.95, -9.014, -9.448], [-8.701, -7.596, -9.336], [-8.467, -0.089, -7.581], [-6.305, -10.514, -7.501], [-2.146, -4.472, -7.451], [-6.41, -4.47, -7.417], [-4.309, -5.93, -7.396], [-10.652, -10.548, -7.403], [-8.466, -11.892, -7.381], [-8.528, -5.898, -7.353], [-8.496, -7.501, -5.309], [-4.248, -7.501, -5.309], [-4.248, -1.5, -5.309], [-8.496, -1.5, -5.309], [-10.62, -9.049, -5.309], [-6.372, -9.049, -5.309], [-6.372, -3.048, -5.309], [-2.124, -3.048, -5.309], [-8.496, -5.954, -3.186], [-10.62, -10.502, -3.186], [-4.248, -5.954, -3.186], [-6.372, -10.502, -3.186], [-8.496, -11.955, -3.186], [-6.372, -4.501, -3.186], [-4.248, -11.955, -3.186], [-2.124, -4.501, -3.186], [-8.496, -7.501, -1.062], [-4.248, -7.501, -1.062], [-4.248, -1.5, -1.062], [-8.496, -1.5, -1.062], [-10.62, -9.049, -1.062], [-6.372, -9.049, -1.062], [-6.372, -3.048, -1.062], [-2.124, -3.048, -1.062], [-8.496, -5.954, 1.062], [-10.62, -10.502, 1.062], [-4.248, -5.954, 1.062], [-6.372, -10.502, 1.062], [-8.496, -11.955, 1.062], [-6.372, -4.501, 1.062], [-4.248, -11.955, 1.062], [-2.124, -4.501, 1.062], [-8.496, -7.501, 3.186], [-4.248, -7.501, 3.186], [-4.248, -1.5, 3.186], [-8.496, -1.5, 3.186], [-10.62, -9.049, 3.186], [-6.372, -9.049, 3.186], [-6.372, -3.048, 3.186], [-2.124, -3.048, 3.186], [-8.496, -5.954, 5.309], [-10.62, -10.502, 5.309], [-4.248, -5.954, 5.309], [-6.372, -10.502, 5.309], [-8.496, -11.955, 5.309], [-6.372, -4.501, 5.309], [-4.248, -11.955, 5.309], [-2.124, -4.501, 5.309], [-2.138, -3.002, 7.366], [-4.246, -7.552, 7.412], [-8.491, -7.526, 7.426], [-6.382, -3.047, 7.424], [-10.607, -9.067, 7.436], [-6.377, -9.082, 7.441], [-4.267, -1.484, 7.457], [-8.494, -1.471, 7.476], [-2.19, -4.508, 9.441], [-8.573, -5.927, 9.481], [-6.378, -4.609, 9.508], [-4.247, -6.04, 9.529], [-4.226, -11.839, 9.545], [-8.478, -11.915, 9.548], [-6.381, -10.451, 9.643], [-10.575, -10.453, 9.654], [-2.121, -2.954, 11.419], [-8.402, -1.564, 11.544], [-6.306, -3.154, 11.565], [-4.291, -7.631, 11.645], [-8.652, -7.306, 11.695], [-4.326, -1.435, 11.755], [-6.603, -8.978, 11.818], [-10.622, -9.138, 11.889], [-2.097, -4.269, 13.702], [-8.169, -10.57, 13.749], [-3.792, -6.299, 13.817], [-8.347, -5.828, 13.852], [-3.939, -2.75, 13.878], [-8.181, -0.836, 13.99], [-6.09, -4.188, 14.094], [-11.129, -10.206, 14.428], [-2.542, -0.825, 14.551], [-6.61, -8.132, 14.615], [-1.152, -3.218, 15.863], [-5.418, -10.38, 15.972], [-9.697, -7.991, 16.003], [-5.392, -3.186, 15.999], [-7.516, -4.401, 16.003], [-3.257, -4.399, 16.028], [-9.64, -10.407, 16.081], [-5.408, -0.808, 16.053], [-5.401, -5.64, 16.07], [-11.776, -11.595, 16.133], [-7.555, -6.823, 16.172], [-9.648, -5.615, 16.166], [-7.56, -9.234, 16.219], [-3.308, -9.173, 16.219], [-7.527, -11.588, 16.224], [-7.533, -1.999, 16.207], [-1.132, -0.808, 16.235], [-3.307, -2.032, 16.237], [-3.293, -6.82, 16.26], [-5.352, -8.008, 16.326], [-4.679, -4.396, 18.129], [-8.916, -4.382, 18.138], [-2.538, -3.203, 18.182], [-6.802, -5.599, 18.184], [-8.95, -9.197, 18.212], [-8.942, -11.604, 18.212], [-4.682, -11.581, 18.21], [-4.703, -1.997, 18.194], [-8.938, -6.812, 18.215], [-6.792, -10.399, 18.24], [-6.798, -0.793, 18.212], [-11.042, -7.995, 18.251], [-8.937, -2.009, 18.235], [-4.682, -9.216, 18.281], [-6.809, -3.211, 18.272], [-4.682, -6.785, 18.303], [-2.55, -5.581, 18.306], [-11.054, -10.401, 18.325], [-6.818, -8.002, 18.374], [-2.554, -0.793, 18.375], [-6.066, -4.43, 20.336], [-1.821, -2.038, 20.372], [-10.317, -11.633, 20.376], [-6.069, -9.235, 20.402], [-10.316, -6.83, 20.374], [-4.007, -5.588, 20.371], [-8.253, -3.204, 20.344], [-4.018, -0.799, 20.375], [-4.006, -10.403, 20.392], [-8.264, -8.002, 20.391], [-6.073, -6.76, 20.394], [-1.813, -4.363, 20.344], [-6.071, -1.966, 20.352], [-6.066, -11.563, 20.389], [-10.316, -9.168, 20.386], [-8.214, -5.597, 20.326], [-3.964, -3.201, 20.323], [-8.212, -0.801, 20.34], [-8.215, -10.4, 20.358], [-3.961, -8.001, 20.385], [-4.683, -6.796, 22.5], [-8.929, -4.4, 22.456], [-4.685, -1.998, 22.474], [-4.678, -11.599, 22.492], [-8.928, -9.201, 22.502], [-6.808, -7.998, 22.51], [-2.56, -5.598, 22.478], [-6.805, -3.199, 22.466], [-2.561, -0.797, 22.491], [-11.053, -10.402, 22.508], [-8.928, -6.798, 22.484], [-4.686, -4.397, 22.47], [-8.928, -1.997, 22.465], [-8.931, -11.599, 22.498], [-4.68, -9.199, 22.51], [-6.807, -5.597, 22.478], [-2.565, -3.199, 22.46], [-6.804, -0.797, 22.483], [-6.807, -10.398, 22.504], [-11.05, -7.999, 22.502], [-7.536, -4.432, 24.574], [-3.302, -2.026, 24.58], [-11.786, -11.633, 24.617], [-7.542, -9.23, 24.624], [-3.297, -6.838, 24.599], [-9.602, -5.606, 24.576], [-5.352, -3.196, 24.592], [-1.107, -0.791, 24.582], [-9.606, -10.4, 24.627], [-5.356, -8.0, 24.62], [-7.538, -6.763, 24.614], [-3.302, -4.368, 24.574], [-7.534, -1.962, 24.578], [-7.547, -11.561, 24.612], [-3.292, -9.171, 24.622], [-5.401, -5.594, 24.633], [-1.155, -3.2, 24.58], [-5.398, -0.801, 24.639], [-5.399, -10.402, 24.636], [-9.642, -8.001, 24.633], [-6.808, -7.997, 26.705], [-2.571, -5.61, 26.658], [-6.785, -3.201, 26.664], [-2.571, -0.785, 26.678], [-11.05, -10.408, 26.732], [-6.816, -5.594, 26.763], [-2.575, -3.194, 26.653], [-6.812, -0.801, 26.759], [-6.812, -10.395, 26.764], [-11.057, -8.007, 26.742], [-4.686, -6.802, 26.747], [-8.924, -4.408, 26.649], [-4.672, -2.005, 26.775], [-4.682, -11.608, 26.748], [-8.927, -9.202, 26.762], [-8.925, -6.789, 26.752], [-4.674, -4.388, 26.765], [-8.928, -1.991, 26.648], [-8.931, -11.595, 26.777], [-4.681, -9.2, 26.756]]}, "structure_relaxed_in_r2scan": {"lattice_angstrom": [[-8.496, 0.0, 0.0], [-4.248, -12.002, 0.0], [-1.162, -0.578, 44.768]], "species": ["Ni", "Ni", "Ni", "Ni", "Ni", "Ni", "Ni", "Ni", "Ni", "Ni", "Ni", "Ni", "Ni", "Ni", "Ti", "Ni", "Ti", "Ti", "Ti", "Ti", "P", "Ni", "Ti", "Ni", "Ti", "Ni", "Ti", "Ni", "Ti", "Ni", "Ni", "Ni", "Ni", "Ni", "Ni", "Ni", "Ni", "Ni", "P", "P", "Ni", "P", "P", "Ni", "In", "In", "In", "In", "As", "As", "In", "In", "In", "As", "In", "As", "In", "P", "P", "P", "In", "P", "In", "In", "As", "As", "As", "As", "In", "In", "In", "In", "In", "P", "In", "P", "In", "P", "In", "P", "As", "As", "As", "As", "In", "In", "In", "In", "In", "P", "In", "P", "In", "P", "In", "P", "As", "As", "As", "As", "In", "In", "In", "In", "In", "P", "In", "P", "In", "P", "In", "P", "In", "As", "As", "In", "In", "In", "As", "As", "P", "In", "P", "In", "In", "In", "P", "P", "In", "As", "In", "As", "As", "As", "In", "In", "P", "In", "In", "In", "Ti", "In", "P", "P", "P", "P", "Ti", "Ti", "Ti", "Ni", "Ni", "Ni", "Ni", "Ti", "Ti", "Ni", "Ni", "Ni", "Ni", "Ni", "Ni", "Ni", "Ni", "Ni", "Ni", "Ni", "Ni", "Ni", "Ni", "Ni", "Ni", "Ni", "Ni", "Ni", "Ni", "Ni", "Ni", "Ni", "Ni", "Ni", "Ti", "Ni", "Ti", "Ti", "Ti", "Ti", "Ni", "Ni", "Ni", "Ni", "Ni", "Ni", "Ni", "Ni", "Ni", "Ni", "Ni", "Ni", "Ni", "Ni", "Ni", "Ti", "Ti", "Ti", "Ti", "Ti", "Ni", "Ni", "Ni", "Ni", "Ni", "Ti", "Ti", "Ti", "Ti", "Ti", "Ni", "Ni", "Ni", "Ni", "Ni", "Ni", "Ni", "Ni", "Ni", "Ni", "Ni", "Ni", "Ni", "Ni", "Ni", "Ni", "Ni", "Ni", "Ni", "Ni", "Ni", "Ni", "Ni", "Ni", "Ni", "Ti", "Ti", "Ti", "Ti", "Ti", "Ti", "Ti", "Ti", "Ti", "Ti", "Ni", "Ni", "Ni", "Ni", "Ni", "Ni", "Ni", "Ni", "Ni", "Ni", "Ni", "Ni", "Ni", "Ni", "Ni"], "cartesian_positions_angstrom": [[-9.166, -3.801, -16.123], [-7.083, -2.629, -16.092], [-0.677, -1.444, -16.07], [-9.139, -6.241, -15.986], [-4.908, -6.202, -15.959], [-7.069, -7.421, -15.958], [-11.32, -9.828, -15.954], [-4.904, -8.656, -15.927], [-4.912, -1.407, -15.919], [-2.834, -5.017, -15.958], [-4.918, -11.009, -15.939], [-4.921, -3.85, -15.93], [-9.132, -8.601, -15.922], [-9.151, -11.066, -15.877], [-2.763, -7.415, -15.896], [-2.824, -0.242, -15.888], [-7.082, -0.278, -15.843], [-7.048, -9.848, -15.838], [-7.09, -4.959, -15.797], [-2.753, -2.642, -15.748], [-5.644, -7.424, -14.21], [-8.518, -2.636, -14.015], [-9.791, -4.837, -13.969], [-12.015, -11.012, -13.932], [-5.869, -2.598, -13.947], [-5.701, -0.21, -13.793], [-9.88, -9.774, -13.874], [-9.79, -7.351, -13.836], [-1.222, -0.391, -13.881], [-3.618, -1.402, -13.765], [-3.542, -8.601, -13.771], [-5.597, -5.163, -13.741], [-7.701, -6.284, -13.762], [-3.65, -3.852, -13.751], [-7.75, -11.059, -13.721], [-3.494, -6.195, -13.749], [-7.674, -8.591, -13.674], [-5.576, -9.826, -13.65], [-7.423, -4.287, -12.967], [-2.055, -2.633, -12.946], [-7.581, -1.022, -12.379], [-2.644, -7.434, -12.173], [-7.02, -9.897, -12.034], [-8.95, -3.381, -11.682], [-4.502, -0.339, -11.594], [-12.163, -10.594, -11.493], [-4.563, -5.124, -11.399], [-8.972, -6.037, -11.37], [-8.02, -1.518, -10.086], [-4.48, -7.28, -9.616], [-6.004, -3.257, -9.639], [-6.488, -8.983, -9.55], [-1.814, -3.032, -9.583], [-3.985, -1.513, -9.377], [-10.953, -9.026, -9.478], [-8.7, -7.608, -9.341], [-8.454, -0.122, -7.613], [-6.286, -10.52, -7.474], [-2.151, -4.469, -7.443], [-6.417, -4.474, -7.392], [-4.318, -5.928, -7.4], [-10.656, -10.543, -7.395], [-8.461, -11.863, -7.375], [-8.535, -5.906, -7.375], [-8.496, -7.501, -5.309], [-4.248, -7.501, -5.309], [-4.248, -1.5, -5.309], [-8.496, -1.5, -5.309], [-10.62, -9.049, -5.309], [-6.372, -9.049, -5.309], [-6.372, -3.048, -5.309], [-2.124, -3.048, -5.309], [-8.496, -5.954, -3.186], [-10.62, -10.502, -3.186], [-4.248, -5.954, -3.186], [-6.372, -10.502, -3.186], [-8.496, -11.955, -3.186], [-6.372, -4.501, -3.186], [-4.248, -11.955, -3.186], [-2.124, -4.501, -3.186], [-8.496, -7.501, -1.062], [-4.248, -7.501, -1.062], [-4.248, -1.5, -1.062], [-8.496, -1.5, -1.062], [-10.62, -9.049, -1.062], [-6.372, -9.049, -1.062], [-6.372, -3.048, -1.062], [-2.124, -3.048, -1.062], [-8.496, -5.954, 1.062], [-10.62, -10.502, 1.062], [-4.248, -5.954, 1.062], [-6.372, -10.502, 1.062], [-8.496, -11.955, 1.062], [-6.372, -4.501, 1.062], [-4.248, -11.955, 1.062], [-2.124, -4.501, 1.062], [-8.496, -7.501, 3.186], [-4.248, -7.501, 3.186], [-4.248, -1.5, 3.186], [-8.496, -1.5, 3.186], [-10.62, -9.049, 3.186], [-6.372, -9.049, 3.186], [-6.372, -3.048, 3.186], [-2.124, -3.048, 3.186], [-8.496, -5.954, 5.309], [-10.62, -10.502, 5.309], [-4.248, -5.954, 5.309], [-6.372, -10.502, 5.309], [-8.496, -11.955, 5.309], [-6.372, -4.501, 5.309], [-4.248, -11.955, 5.309], [-2.124, -4.501, 5.309], [-2.13, -2.991, 7.366], [-4.242, -7.538, 7.412], [-8.483, -7.513, 7.423], [-6.37, -3.045, 7.439], [-10.6, -9.055, 7.447], [-6.368, -9.078, 7.457], [-4.26, -1.474, 7.444], [-8.484, -1.464, 7.47], [-2.176, -4.496, 9.42], [-8.551, -5.916, 9.499], [-6.352, -4.601, 9.504], [-4.223, -6.053, 9.568], [-4.196, -11.816, 9.551], [-8.459, -11.896, 9.538], [-6.359, -10.431, 9.652], [-10.547, -10.43, 9.638], [-2.134, -2.904, 11.377], [-8.41, -1.529, 11.55], [-6.326, -3.143, 11.578], [-4.212, -7.652, 11.672], [-8.588, -7.256, 11.717], [-4.349, -1.407, 11.728], [-6.556, -8.966, 11.884], [-10.509, -9.174, 11.955], [-2.089, -4.217, 13.606], [-8.219, -10.54, 13.767], [-3.785, -6.242, 13.82], [-8.346, -5.811, 13.899], [-3.905, -2.694, 13.848], [-8.177, -0.814, 14.015], [-6.042, -4.186, 14.106], [-11.279, -10.257, 14.443], [-2.56, -0.782, 14.544], [-6.604, -8.092, 14.612], [-1.181, -3.238, 15.841], [-5.426, -10.39, 15.979], [-9.698, -8.002, 16.062], [-5.384, -3.195, 16.029], [-7.519, -4.407, 16.018], [-3.255, -4.42, 16.124], [-9.676, -10.423, 16.036], [-5.414, -0.819, 16.084], [-5.411, -5.647, 16.107], [-11.791, -11.616, 16.218], [-7.562, -6.829, 16.208], [-9.635, -5.638, 16.214], [-7.566, -9.242, 16.201], [-3.322, -9.191, 16.261], [-7.541, -11.599, 16.253], [-7.547, -2.007, 16.206], [-1.148, -0.815, 16.244], [-3.3, -2.036, 16.243], [-3.297, -6.836, 16.239], [-5.368, -8.019, 16.345], [-4.688, -4.398, 18.172], [-8.914, -4.384, 18.155], [-2.536, -3.205, 18.197], [-6.802, -5.605, 18.213], [-8.955, -9.21, 18.211], [-8.952, -11.607, 18.234], [-4.693, -11.593, 18.245], [-4.704, -2.004, 18.218], [-8.945, -6.818, 18.265], [-6.796, -10.396, 18.253], [-6.802, -0.808, 18.244], [-11.049, -8.003, 18.265], [-8.939, -2.015, 18.242], [-4.686, -9.222, 18.307], [-6.811, -3.218, 18.259], [-4.686, -6.795, 18.312], [-2.556, -5.595, 18.295], [-11.055, -10.411, 18.328], [-6.824, -8.009, 18.367], [-2.56, -0.795, 18.37], [-6.065, -4.434, 20.344], [-1.82, -2.042, 20.372], [-10.316, -11.64, 20.384], [-6.068, -9.24, 20.408], [-10.32, -6.837, 20.382], [-4.007, -5.594, 20.372], [-8.252, -3.208, 20.341], [-4.017, -0.804, 20.379], [-4.004, -10.41, 20.398], [-8.263, -8.009, 20.391], [-6.072, -6.767, 20.396], [-1.815, -4.371, 20.34], [-6.07, -1.977, 20.359], [-6.067, -11.572, 20.395], [-10.315, -9.174, 20.385], [-8.213, -5.601, 20.339], [-3.959, -3.204, 20.337], [-8.212, -0.806, 20.353], [-8.211, -10.404, 20.364], [-3.961, -8.006, 20.394], [-4.684, -6.798, 22.49], [-8.931, -4.403, 22.448], [-4.688, -2.003, 22.471], [-4.678, -11.604, 22.488], [-8.93, -9.208, 22.494], [-6.808, -8.001, 22.514], [-2.56, -5.6, 22.48], [-6.808, -3.202, 22.477], [-2.562, -0.802, 22.499], [-11.052, -10.406, 22.513], [-8.93, -6.802, 22.476], [-4.688, -4.401, 22.464], [-8.93, -2.002, 22.46], [-8.932, -11.606, 22.495], [-4.68, -9.204, 22.504], [-6.809, -5.6, 22.468], [-2.565, -3.204, 22.453], [-6.805, -0.802, 22.482], [-6.808, -10.404, 22.495], [-11.05, -8.004, 22.496], [-7.542, -4.429, 24.564], [-3.305, -2.026, 24.576], [-11.792, -11.637, 24.612], [-7.547, -9.232, 24.61], [-3.303, -6.842, 24.584], [-9.609, -5.604, 24.562], [-5.354, -3.199, 24.583], [-1.116, -0.795, 24.577], [-9.609, -10.405, 24.616], [-5.362, -8.004, 24.603], [-7.545, -6.765, 24.597], [-3.305, -4.373, 24.566], [-7.541, -1.968, 24.575], [-7.554, -11.564, 24.604], [-3.297, -9.176, 24.61], [-5.409, -5.595, 24.63], [-1.162, -3.2, 24.581], [-5.405, -0.806, 24.641], [-5.407, -10.405, 24.629], [-9.645, -8.0, 24.625], [-6.806, -7.997, 26.691], [-2.57, -5.612, 26.649], [-6.784, -3.2, 26.667], [-2.569, -0.788, 26.677], [-11.05, -10.41, 26.725], [-6.822, -5.594, 26.737], [-2.575, -3.194, 26.65], [-6.816, -0.802, 26.753], [-6.816, -10.398, 26.74], [-11.058, -8.011, 26.718], [-4.683, -6.806, 26.716], [-8.924, -4.407, 26.639], [-4.674, -2.009, 26.76], [-4.681, -11.61, 26.727], [-8.928, -9.207, 26.735], [-8.923, -6.788, 26.727], [-4.673, -4.389, 26.742], [-8.932, -1.994, 26.645], [-8.931, -11.598, 26.763], [-4.679, -9.202, 26.727]]}}], "notes_on_the_results": {"notes": ["at electron barriers under 0.10 eV the Fermi level is inside r²SCAN's own conduction band, whose electrons may hold the barrier up", "in its cell the two crystals have mixed, so the interface isn't abrupt: the barrier there is that of the mixed layer found, and not of the contact's own crystal and face, and the interface energy includes the heat of that reaction, as far as this thin cell and short search let it go", "the search could add or remove atoms at the chemical potentials given, as if from a reservoir, and the interface energy includes what that gained; had the two crystals been their only source, with pure elements left over or the alloy's proportions shifted, the same cells would give 1.12 J/m², or less if those elements reacted in turn"]}, "run_times": ["structure search with the learned potential PET-MAD (266 atoms): 1,935 s on 16 vCPUs (AMD EPYC).", "r²SCAN relaxation in our DFT code (266 atoms): 516 s on 60 vCPUs (AMD EPYC).", "r²SCAN single point in our DFT code (266 atoms): 2,053 s on 60 vCPUs (AMD EPYC)."]}